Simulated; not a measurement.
{"formula": "Gd5In3O", "space_group": "I4/mcm", "property": "surface energy and work function", "of": {"face": "(1 0 2)", "termination": "Gd, with In at 0.13 Å beneath it as cut"}, "method": {"name": "r²SCAN on a slab", "program": "dft", "known_error": "In our r²SCAN tests on four faces of Fe and Ni, work functions were 0.25 to 1.0 eV too low, and Fe's mean surface energy matched measurement; other magnets' are untested."}, "notes": ["The slab was started in the crystal's magnetic order, and no other was tried at the face.", "The surface stress is rough: in our test on one face of a metal, it went from 0.8 to 1.9 N/m with the mesh and the thickness.", "The moments are sizes, for each element's outermost atoms, however deep those lie. Each is within a sphere whose radius is about 0.4 of its atom's shortest bond, so a change in that bond at the face changes the value by that alone.", "The cut breaks 15.6 Gd–In (3.21 to 3.61 Å), 13.4 Gd–Gd (3.52 to 3.84 Å) and 2.2 Gd–O (2.25 Å) bonds per nm², for the two new faces together.", "The slab is bare and stoichiometric. A learned potential (PET-OMat, with Tb for Gd) chose its cut and starting positions, from which r²SCAN relaxed it. A reconstruction may have been missed, and no other thickness was tried.", "The remaining notes are on the crystal's structure and ground state.", "r²SCAN can choose the wrong magnetic order in a metal."], "caution": "The crystal's structure or ground state is in some doubt; see the notes after the results.", "values": {"surface_energy_J_per_m2": 1.0, "work_function_eV": 3.25, "tensile_surface_stress_averaged_over_directions_N_per_m": 0.4, "outer_atoms_move_out_from_slab_middle_A": {"Gd": -0.28}, "moment_within_spheres_of_topmost_atoms_μB": {"Gd": 7.28}, "their_moment_within_spheres_in_the_crystal_μB": {"Gd": 6.95}}, "structure": {"cell": {"a": 8.217, "c": 14.377}, "sites": [["Gd", "4c", 0, 0, 0], ["Gd", "16l", 0.1541, 0.6541, 0.155], ["In", "4a", 0, 0, 0.25], ["In", "8h", 0.3677, 0.8677, 0], ["O", "4b", 0, 0.5, 0.25]], "relaxed_in": "r²SCAN", "starting_structure": "a guess, made by putting other elements into another crystal's structure, and relaxing or resizing it with learned potentials", "slab": {"atoms": 72, "thickness_A": 10.8, "surface_cell": {"a": 8.22, "b": 21.83, "gamma": 90.0}}}, "ground_state": {"method": "r²SCAN", "program": "dft", "energy_above_hull_meV_per_atom": 0, "magnetic_order": "antiferromagnetic"}, "notes_on_the_results": {"notes": ["The remaining notes are on the crystal's structure and ground state.", "In its magnetic order, a distortion shifts atoms by up to 0.01 Å, which is averaged out in the structure that is given."]}, "run_times": {"this_property": ["The learned potential PET-OMat, first guess at the structure, which DFT may not use (36 atoms): 8 s on 4 vCPUs (AMD EPYC).", "The learned potential PET-OMat, screening and relaxations of candidate slabs, 3 runs (at most 96 atoms): from 31 s (1 face) to 2.0 min (6 faces) on 16 vCPUs, summing to 3.5 min.", "r²SCAN relaxation in a fixed cell, 4 runs (72 atoms, spin-polarised, cell with vacuum): from 9.4 min (10 k-points, 6 steps) to 25 min (15 k-points, 9 steps) on 32 vCPUs (AMD EPYC), summing to 59 min.", "r²SCAN relaxation in a fixed cell, 2 runs (36 atoms, 25 k-points, spin-polarised, cell with vacuum): 2.1 min (4 steps) and 7.8 min (6 steps) on 16 vCPUs (AMD EPYC).", "r²SCAN single point, 4 runs (72 atoms, spin-polarised, cell with vacuum): from 11 min (21 k-points) to 34 min (28 k-points) on 32 vCPUs, summing to 95 min.", "r²SCAN single point, 5 runs (36 atoms, spin-polarised): from 1.9 min (245 k-points) to 8.3 min (49 k-points, cell with vacuum) on 16 vCPUs (AMD EPYC), summing to 22 min.", "Together these used 91 vCPU-hours.", "These runs were for 6 cuts of its faces together."]}}